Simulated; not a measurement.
{"formula": "Ba2GaNbO6", "space_group": "Fm-3m", "property": "large polarons", "method": {"name": "r²SCAN, by Fröhlich's model and Feynman's solution of it, from the band masses, the Born charges and the vibrations at Γ", "program": "dft", "known_error": "In our tests on six simple semiconductors and halides, the electrons' coupling lay within 20% of the value that follows from measurements in five (listed by Devreese, arXiv:cond-mat/0004497) and was half of it in CuCl (whose measured phonon we took from memory), and holes, edges of d or f bands and compounds of Pb, Bi or Po weren't tested."}, "notes": ["Masses are in electron masses, at the polar phonons' energy from each band edge, and α is the Fröhlich coupling. The model leaves out short-range forces, which can trap a carrier whatever its α.", "The remaining notes are on the crystal's structure and ground state.", "In a wide-gap oxide of Ti, V, Nb, Ta, Mo or W, the gap in r²SCAN is typically 0 to 15% below the measured edge of absorption, by our tests."], "structure": {"cell": {"a": 8.064}, "sites": [["Ba", "8c", 0.25, 0.25, 0.25], ["Ga", "4a", 0, 0, 0], ["Nb", "4b", 0.5, 0.5, 0.5], ["O", "24e", 0.2516, 0, 0]], "relaxed_in": "r²SCAN", "starting_structure": "a calculated one from the Alexandria database"}, "values": {"electron_frohlich_coupling": 3.88, "electron_polaron_binding_meV": 303, "electron_polaron_mass_m_e": 6.9, "hole_frohlich_coupling": 3.51, "hole_polaron_binding_meV": 272, "hole_polaron_mass_m_e": null, "mean_longitudinal_polar_phonon_meV": 74}, "ground_state": {"method": "r²SCAN", "program": "dft", "energy_above_hull_meV_per_atom": 0, "magnetic_order": "none"}, "notes_on_the_results": {"notes": ["ε∞ is 4.71 and ε₀ is 33.1, and 1/ε∞ − 1/ε₀, as a mean over directions, is 0.182. The longitudinal polar modes that screen most lie between 57 and 84 meV.", "Electrons, at X: the conductivity mass is 1.9, and α uses ⟨√m⟩² = 2.4. Summed over the polar modes, α is 3.88, and with a mean phonon of 74 meV the length √(ħ/2mω) is 4.6 Å. The polaron is bound by 303 meV, and its mass is 6.9. With the band's anisotropy, the coupling adds to the polaron's mass, to first order, as α = 5.16 would in a round band. By direction and band, the masses run from about 1.2 to 41 or more, so one mass stands for them only roughly. So heavy a carrier, with so short a length, may really be a small polaron, which this model doesn't describe. Many carriers would lie further from the edge than the band was followed, so the conductivity mass and the polaron's mass are rough. The band is no ellipsoid, and by a rough estimate its warping could change the polaron's mass by a tenth to a fifth. At 0.78 Å⁻¹ from this edge the band is still within 0.05 eV of it, so these carriers' values are rough.", "Holes, at Γ: the conductivity mass is 2.1, and α uses ⟨√m⟩² = 2.0, over 3 bands. Summed over the polar modes, α is 3.51, and with a mean phonon of 74 meV the length √(ħ/2mω) is 5.1 Å. The polaron is bound by 272 meV, and its mass is 4.5. The bands' mixing, which is left out, would make the polaron heavier. By direction and band, the masses run from about 0.92 to 24 or more, so one mass stands for them only roughly. So heavy a carrier, with so short a length, may really be a small polaron, which this model doesn't describe. Many carriers would lie further from the edge than the band was followed, so the conductivity mass and the polaron's mass are rough. The band is no ellipsoid, and by a rough estimate its warping could change the polaron's mass by over a fifth. So the polaron's mass counts as no value. At 0.78 Å⁻¹ from this edge the band is still within 0.05 eV of it, so these carriers' values are rough.", "Each band within 0.12 eV of an edge is calculated out to 0.4 Å⁻¹ from it, and interpolated smoothly between the calculated directions. The conductivity mass is from the carriers' mean squared speed in those bands, by Boltzmann's weights. Their kT is set to two fifths of the phonons' energy, so that a parabolic band's current would be carried at that energy.", "For the coupling and the range of masses, a band is taken as a parabola in each direction, which understates α and the polaron's mass where it flattens further out. Where it doesn't reach the phonons' energy, the parabola is fitted where it comes nearest to that, and is rough. In the coupling, a split-off band counts by its Boltzmann factor at 300 K, or is left out if it's over 0.04 eV away and flat in some direction. A polaron's mass is the conductivity mass times the factor that Feynman's whole solution gives for the ellipsoid that best fits its band."]}, "run_times": {"this_property": ["r²SCAN DFPT Γ-point phonons, permittivity and Born charges with their ground state (10 atoms, 4×4×4 k-mesh, further k-points of its own for the field's response): 54 s on 4 vCPUs (Intel Xeon).", "r²SCAN single point with band energies, 2 runs (10 atoms, 4×4×4 k-mesh): 12 s (bands at 56 k-points) and 13 s (bands at 49 k-points) on 4 vCPUs (Intel Xeon).", "r²SCAN single point with band energies (10 atoms, 4×4×4 k-mesh, bands at 169 k-points): 27 s on 4 vCPUs (Intel Xeon).", "Together these used 7.1 vCPU-minutes."]}}